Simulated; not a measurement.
{"formula": "TiNbAlC", "space_group": "P6_3mc", "property": "relaxed structure and formation energy", "method": {"name": "r²SCAN", "program": "dft", "known_error": "On alloys and other crystals with few anions or none in our tests, it missed measured formation enthalpies by 0.05 eV per atom and volumes by 1.5% on average. Its competing phases and elements may have used any of our builds. Put on one zero, their energies agreed within 0.13 meV per atom in nine of ten, but about one magnetic run in fifty ended in another state."}, "notes": ["A learned potential took the relaxation's first steps, and DFT finished it. No distortion of lower symmetry was looked for, except any that an order of spins or orbitals brings, so the crystal may be unstable against one.", "The hull is built from a list of measured and predicted phases of these elements, in the same method. Most of those were relaxed by a learned potential and then loosely by DFT, which in a few left the potential's cell as it was.", "In our tests the cohesive energies of 22 transition metals missed by 0.4 eV per atom on average, and a compound carries its elements' errors in proportion.", "The states at the Fermi level are averaged over about 0.1 eV.", "The formation energy is relative to ω-Ti (lower in r²SCAN than its usual form), bcc Nb, fcc Al and graphite."], "values": {"formation_energy_eV_per_atom": -0.719, "energy_above_hull_meV_per_atom": 0, "cohesive_energy_eV_per_atom": 6.3, "band_gap_eV": 0.0, "states_at_fermi_level_per_eV_per_atom": 0.32, "unenhanced_sommerfeld_coefficient_mJ_per_K2_per_mol_of_atoms": 0.75, "density_g_per_cm3": 5.27, "volume_Å3_per_atom": 14.16, "magnetic_order": "none", "dimensions_of_bonding": 3, "is_polar": true, "nearest_neighbours_Å": {"Ti–C": 2.1, "Nb–C": 2.19, "Ti–Al": 2.87}, "neighbours": {"Ti": "3 C at 2.10 Å, 3 Al at 2.87 Å, 3 Nb at 3.00 Å and 6 Ti at 3.07 Å", "Nb": "3 C at 2.19 Å, 3 Al at 2.88 Å, 3 Ti at 3.00 Å and 6 Nb at 3.07 Å", "Al": "3 Ti at 2.87 Å, 3 Nb at 2.88 Å and 6 Al at 3.07 Å [anticuboctahedron]", "C": "3 Ti at 2.10 Å and 3 Nb at 2.19 Å [CTi₃Nb₃ octahedron]"}, "lowest_mixture_of_other_formulas": [{"formula": "Nb3Al2C", "space_group": "P4_132", "share_of_atoms": 0.5, "formation_energy_eV_per_atom": -0.555, "structure_is_from": "the Materials Project"}, {"formula": "Ti3AlC2", "space_group": "P6_3/mmc", "share_of_atoms": 0.5, "formation_energy_eV_per_atom": -0.883, "structure_is_from": "the Materials Project"}], "energy_above_that_mixture_meV_per_atom": 0}, "structure": {"cell": {"a": 3.069, "c": 13.891}, "sites": [["Ti", "2b", "1/3", "2/3", 0], ["Nb", "2b", "1/3", "2/3", 0.3259], ["Al", "2b", "1/3", "2/3", 0.6628], ["C", "2a", 0, 0, 0.4185]], "relaxed_in": "r²SCAN", "before_relaxation": {"source": "a calculated one from the Open Quantum Materials Database", "space_group": "P6_3mc", "cell": {"a": 3.085, "c": 13.889}, "sites": [["Ti", "2b", "1/3", "2/3", 0], ["Nb", "2b", "1/3", "2/3", 0.3256], ["Al", "2b", "1/3", "2/3", 0.6622], ["C", "2a", 0, 0, 0.4179]]}}, "notes_on_the_results": {"notes": ["Through its 3 C, Ti shares edges with 3 Nb, and corners with 6 Ti (Ti–C–Ti 94°) and 3 Nb. Through its 3 C, Nb shares edges with 3 Ti, and corners with 3 Ti and 6 Nb (Nb–C–Nb 89°). That count leaves out Al.", "Another structure of this formula, one from the Materials Project in space group P-3m1, lies 21 meV per atom above the crystal.", "No lower state came from starting with parallel or opposed spins."]}, "run_times": {"relaxation_and_ground_state": ["The learned potential PET-MAD, first guess at the structure, which DFT may not use (8 atoms): 11 s on 4 vCPUs (Intel Xeon).", "r²SCAN single point, 7 runs (8 atoms): from 7 s (432 k-points, light settings) to 13 s (432 k-points, spin-polarised, light settings) on 4 vCPUs (AMD EPYC), summing to 76 s.", "r²SCAN single point, 3 runs (spin-polarised, light settings): from 14 s (16 atoms, 216 k-points) to 36 s (32 atoms, 108 k-points) on 16 vCPUs (AMD EPYC), summing to 66 s.", "r²SCAN relaxation (8 atoms, 432 k-points, 6 steps): 15 s on 4 vCPUs (AMD EPYC).", "r²SCAN relaxation (8 atoms, 1,024 k-points, 3 steps): 9 s on 16 vCPUs (AMD EPYC).", "r²SCAN single point with band energies (8 atoms, 507 k-points, bands at 164 k-points): 14 s on 4 vCPUs (AMD EPYC).", "Together these used 28 vCPU-minutes."]}}